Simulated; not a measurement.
{"formula": "C13H9ClN4OS", "space_group": "P-1", "property": "orbital make-up of the electronic states", "method": {"name": "r²SCAN+rVV10, with Löwdin's projections of the states", "program": "our DFT code", "known_error": "In our tests on 61 crystals, our DFT code and VASP agreed within 0.05 eV on a centre and 1 point on a share nine times in ten, but another choice of orbitals often changes a share by 10 to 60% of itself, and typically moves a centre by 0.1 eV, or by 0.3 for an early metal's d and 0.7 for a metal's p."}, "notes": ["Our DFT code projects the states on free atoms' orbitals, made orthogonal by Löwdin's method, and our own script averages over energy, so counts and shares are approximate.", "A shell's centre is the mean energy of the middle 80% of its filled states, over all its element's atoms, and its marks are the means around their 10% and 90% points. Its count includes its share of the bonds, so a formally empty shell has one too.", "What a shell has below the lowest energy that is counted, as in the 2s bands of N, O and F, is left out, so its count can be short.", "Energies are from the valence-band top, and states are counted down to −12 eV. A shell may have gaps between its marks, so its centre is a mean and needn't be a level. Weight in a distant band can pull a mark far out, and the centre too.", "The shares of the highest filled and the lowest empty state are means over any states that are degenerate with them. Those within 0.3 eV can differ, since a flatter band nearby can outweigh that state.", "The rest of the states lies in shells that aren't named, such as most elements' outer s, or in no orbital, as between the atoms.", "The remaining notes are on the crystal's structure and ground state.", "In a crystal of molecules, the gap in r²SCAN+rVV10 was typically 35 to 45% narrower than by G₀W₀ in our tests."], "structure": {"cell": {"a": 6.167, "b": 7.824, "c": 13.912, "alpha": 85.85, "beta": 77.84, "gamma": 68.73}, "sites": [["C", "2i", 0.0399, 0.0628, 0.1293], ["C", "2i", 0.0388, 0.7202, 0.0101], ["C", "2i", 0.0541, 1.0102, 0.7851], ["C", "2i", 0.0578, 0.3952, 0.6298], ["C", "2i", 0.1179, 0.8083, 0.9219], ["C", "2i", 0.1615, 0.2289, 0.49], ["C", "2i", 0.195, 0.3425, 0.8693], ["C", "2i", 0.2887, 0.3893, 0.6233], ["C", "2i", 0.3618, 0.7611, 0.886], ["C", "2i", 0.3525, 0.4817, 0.6975], ["C", "2i", 0.3981, 0.2129, 0.4749], ["C", "2i", 0.4351, 0.8426, 0.7997], ["C", "2i", 0.4609, 0.2952, 0.544], ["H", "2i", 0.0815, 0.5322, 0.3097], ["H", "2i", 0.0633, 0.8903, 0.257], ["H", "2i", 0.2303, 0.0218, 0.1039], ["H", "2i", 0.2045, 0.6, 0.7319], ["H", "2i", 0.3571, 0.7123, 0.4631], ["H", "2i", 0.3766, 0.1926, 0.2308], ["H", "2i", 0.4896, 0.6608, 0.9235], ["H", "2i", 0.5013, 0.5246, 0.6642], ["H", "2i", 0.4746, 0.8619, 0.588], ["O", "2i", 0.1968, 0.2274, 0.9473], ["N", "2i", 0.0058, 0.6849, 0.4357], ["N", "2i", 0.0185, 0.5459, 0.1365], ["N", "2i", 0.1691, 0.5875, 0.0576], ["N", "2i", 0.2862, 0.9642, 0.7489], ["S", "2i", 0.4628, 0.3288, 0.7968], ["Cl", "2i", 0.0747, 0.1306, 0.4028]], "relaxed_in": "r²SCAN+rVV10", "starting_structure": "a measured one from the Crystallography Open Database"}, "values": {"filled_shells": {"C 2p": {"electrons_per_atom": 2.6, "centre_eV": -5.06, "lower_mark_eV": -9.4, "upper_mark_eV": -1.2}, "H 1s": {"electrons_per_atom": 0.7, "centre_eV": -5.81, "lower_mark_eV": -9.9, "upper_mark_eV": -3.1}, "O 2p": {"electrons_per_atom": 4.0, "centre_eV": -6.14, "lower_mark_eV": -9.9, "upper_mark_eV": -3.0}, "N 2p": {"electrons_per_atom": 3.4, "centre_eV": -3.64, "lower_mark_eV": -9.3, "upper_mark_eV": -0.8}, "S 3p": {"electrons_per_atom": 3.8, "centre_eV": -3.0, "lower_mark_eV": -6.6, "upper_mark_eV": -0.2}, "Cl 3p": {"electrons_per_atom": 5.1, "centre_eV": -3.07, "lower_mark_eV": -6.5, "upper_mark_eV": -1.4}}, "shares_within_0.3_eV_of_the_valence_band_top_percent": {"S 3p": 44, "N 2p": 28, "C 2p": 25, "O 2p": 1, "H 1s": 1, "Cl 3p": 1, "the rest": 2}, "shares_within_0.3_eV_of_the_conduction_band_bottom_percent": {"C 2p": 58, "N 2p": 32, "O 2p": 5, "S 3p": 1, "the rest": 4}, "shares_of_the_highest_filled_state_percent": {"S 3p": 40, "N 2p": 29, "C 2p": 27, "O 2p": 1, "H 1s": 1, "the rest": 1}, "shares_of_the_lowest_empty_state_percent": {"C 2p": 59, "N 2p": 30, "O 2p": 5, "S 3p": 1, "the rest": 5}}, "ground_state": {"method": "r²SCAN+rVV10", "program": "our DFT code", "energy_above_hull_meV_per_atom": 325, "magnetic_order": "none"}, "notes_on_the_results": {"notes": ["The remaining notes are on the crystal's structure and ground state.", "Its volume ends 7% smaller than in the measured structure from which it began. The calculation leaves out thermal and zero-point expansion."]}, "run_times": {"this_property": ["Our DFT code, r²SCAN+rVV10 single point with density of states (58 atoms, 60 k-points, 320-point k-mesh for the density of states): 3.6 min on 16 vCPUs (Intel Xeon)."]}}